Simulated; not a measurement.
{"formula": "MnSb2O4", "space_group": "P4_2/mbc", "property": "lattice thermal conductivity", "of": {"temperature_K": 300}, "method": {"name": "the phonons' Boltzmann equation with three-phonon, four-phonon and isotope scattering but none by spins, and wave-like tunnelling between branches, on forces from r²SCAN+U", "program": "The DFT code, phono3py 4.13 and FourPhonon 1.3, with our own scripts for the force constants", "known_error": "In our test of r²SCAN near 300 K on 44 crystals that are bonded in three dimensions, it lay typically 13% above single crystals' measured values and 50% above polycrystals', and one in ten was off by a factor of 2. None of those was a metal or a magnet, or held hydrogen."}, "notes": ["The crystal is taken as perfectly ordered, and any mixing of its elements on one kind of site, as in a solid solution, would usually lower the conductivity, and greatly if their masses differ widely.", "The conductivity is a mean over directions, for the perfect lattice as it is at 0 K, whether or not that survives to this temperature.", "The force constants were fitted to the forces in 50 randomly displaced supercells, with Born charges found by perturbation theory with PBEsol+U, on the crystal as relaxed in that, with a U of 3.9 eV on Mn.", "The forces are those of the antiferromagnetic state that was calculated, at 0 K. Heat that the spins carry is left out, and so is their scattering of phonons. That scattering would lower the lattice's part, above all where the spins are disordered. In our test at 300 K, MnF₂, MnO and MnTe, and NiO and Fe₂O₃ with a U, came out at 0.7 to 1.4 times their measured conductivities, but Cr₂O₃ at 3.4 times.", "The strongest bonds set the cubic forces' share, which says little of a loosely held atom.", "The carriers' medians are weighted by the heat that each mode carries, and that of the free path needn't be the product of the other two. These medians follow whichever modes still carry the heat, so more scattering can raise them.", "Branches are counted from the lowest at each wavevector.", "The phonons' mesh has 225 wavevectors, and a listed mode's share of the heat is that of all its equivalent wavevectors together. The modes nearest Γ also stand for the longer waves that the mesh misses, so their shares, and those of the lowest frequencies, depend on the mesh. The four-phonon rates are sampled at random, so the lifetime and share of a mode that is scattered mostly that way can be far off.", "Tunnelling between branches is in the conductivity, and is left out of the shares of the heat and of the medians.", "The grains' walls are taken to scatter every phonon. The values by axis within one grain have the bulk crystal's tunnelling.", "An element's sites are numbered in the order in which the structure lists them.", "The heat capacity and the diffusivity too are the vibrations' alone.", "Wavevectors q are in the reciprocal axes of the conventional cell.", "The values leave out spin–orbit coupling.", "The remaining notes are on the crystal's structure and ground state.", "In our tests on oxides of divalent Mn or Ni, the gap in r²SCAN with a U was mostly too narrow, by up to 1.8 eV.", "r²SCAN+U can choose the wrong magnetic order, or give one to a crystal that really has none."], "values": {"conductivity_W_per_m_K": 2.8, "conductivity_by_axis_W_per_m_K": {"a": 2.4, "b": 2.4, "c": 3.6}, "isotopically_pure_conductivity_W_per_m_K": 2.8, "conductivity_in_100_nm_grains_W_per_m_K": 2.2, "conductivity_by_axis_within_one_100_nm_grain_W_per_m_K": {"a": 1.9, "b": 1.9, "c": 2.8}, "frequency_below_which_heat_is_carried_in_100_nm_grains_cm-1": {"50%": 52, "90%": 246}, "percent_of_heat_by_the_lowest_three_branches_in_100_nm_grains": 48, "lattice_thermal_diffusivity_mm2_per_s": 1.4, "isochoric_heat_capacity_MJ_per_m3_K": 2.04, "heat_carriers": {"median_free_path_nm": 16, "median_speed_km_per_s": 1.9, "median_lifetime_ps": 9.8, "percent_of_heat_capacity_that_carries_half_the_heat": 1.5}, "frequency_below_which_heat_is_carried_cm-1": {"50%": 39, "90%": 207}, "percent_of_heat_by_frequency_cm-1": {"0 to 50": 58, "50 to 100": 17, "100 to 150": 7, "150 to 200": 7, "200 to 250": 3, "250 to 300": 1, "300 to 350": 2, "over 350": 4}, "percent_of_heat_by_branch": {"1": 23, "2": 17, "3": 19, "4": 3, "5": 2, "6": 2, "7 to 84": 35}, "modes_that_carry_the_most_heat": [{"branch": 3, "at": "q = (0, 0, 1/9)", "equivalent_wavevectors": 2, "frequency_cm-1": 27, "speed_km_per_s": 4.3, "lifetime_ps": 55, "percent_of_heat": 5.0}, {"branch": 3, "at": "q = (1/5, 0, 0)", "equivalent_wavevectors": 4, "frequency_cm-1": 25, "speed_km_per_s": 3.1, "lifetime_ps": 34, "percent_of_heat": 4.4}, {"branch": 1, "at": "q = (1/5, 0, 1/9)", "equivalent_wavevectors": 8, "frequency_cm-1": 21, "speed_km_per_s": 2.1, "lifetime_ps": 39, "percent_of_heat": 3.6}, {"branch": 3, "at": "q = (1/5, 0, 1/9)", "equivalent_wavevectors": 8, "frequency_cm-1": 35, "speed_km_per_s": 3.3, "lifetime_ps": 15, "percent_of_heat": 3.4}, {"branch": 1, "at": "q = (2/5, 1/5, 1/9)", "equivalent_wavevectors": 16, "frequency_cm-1": 27, "speed_km_per_s": 2.8, "lifetime_ps": 13, "percent_of_heat": 3.3}, {"branch": 1, "at": "q = (2/5, 1/5, 0)", "equivalent_wavevectors": 8, "frequency_cm-1": 26, "speed_km_per_s": 3.4, "lifetime_ps": 15, "percent_of_heat": 2.8}, {"branch": 2, "at": "q = (1/5, 1/5, 1/9)", "equivalent_wavevectors": 8, "frequency_cm-1": 30, "speed_km_per_s": 2.4, "lifetime_ps": 22, "percent_of_heat": 2.5}, {"branch": 2, "at": "q = (1/5, 0, 0)", "equivalent_wavevectors": 4, "frequency_cm-1": 20, "speed_km_per_s": 2.6, "lifetime_ps": 28, "percent_of_heat": 2.4}], "heat_capacity_weighted_anharmonic_linewidth_percent_of_frequency": 2.5, "cubic_forces_at_classical_thermal_displacements_percent_of_harmonic": 17, "four_phonon_percent_of_heat_carrying_phonons_scattering": 20, "tunnelling_percent_of_conductivity": 13}, "structure": {"cell": {"a": 8.763, "c": 6.007}, "sites": [["Mn", "4d", 0, 0.5, 0.25], ["Sb", "8h", 0.1676, 0.18, 0], ["O", "8g", 0.18, 0.68, 0.25], ["O", "8h", 0.1438, 0.3999, 0]], "relaxed_in": "r²SCAN+U (U = 1.7 eV on Mn)", "starting_structure": "a calculated one from the Materials Project"}, "ground_state": {"method": "r²SCAN+U", "program": "dft", "energy_above_hull_meV_per_atom": 0, "magnetic_order": "antiferromagnetic"}, "notes_on_the_results": {"notes": ["The conductivity would be 25% higher without four-phonon scattering, and 1% lower in the relaxation-time approximation.", "Our own correction for the longest sound waves, which phono3py's mesh samples poorly, gives 10% of the conductivity.", "Tunnelling isn't calculated again for the mean values without four-phonon scattering, with one isotope of each element and in grains, but is held at 0.37 W/(m K).", "By the fitted force constants, the lowest optical mode at Γ is 49 cm⁻¹, moving the atoms mostly perpendicular to c, with 80% of its kinetic energy on Sb and 20% on O (14% on O1); and the lowest mode of the waves that double the cell, at M, is 20 cm⁻¹, moving the atoms mostly perpendicular to c, with 61% of its kinetic energy on Sb, 23% on Mn and 16% on O. Under 40 cm⁻¹ the fit can be off by tens of cm⁻¹, and can hide a weak instability.", "A separate calculation of its harmonic spectrum, by frozen waves, found no imaginary mode at its own wavevectors."]}, "run_times": {"this_property": ["Drawing of randomly displaced supercells: 2 s on 4 vCPUs (AMD EPYC).", "r²SCAN+U single point, 54 runs (spin-polarised): from 36 s (112 atoms, 3 k-points) to 2.8 min (140 atoms, 9 k-points) on 16 vCPUs, summing to 64 min.", "PBEsol+U single point, 2 runs (28 atoms, spin-polarised): 31 s (24 k-points) and 86 s (90 k-points) on 4 vCPUs (AMD EPYC).", "PBEsol+U relaxation (28 atoms, 24 k-points, spin-polarised, 6 steps): 27 s on 16 vCPUs (AMD EPYC).", "PBEsol+U single point with band energies, 2 runs (28 atoms, 90 k-points, spin-polarised): 37 s (bands at 22 k-points) and 63 s (bands at 59 k-points) on 16 vCPUs (AMD EPYC).", "PBEsol+U DFPT permittivity and Born charges with their ground state (28 atoms, 45 k-points, 96-point k-mesh for the field's response in a reduced basis, spin-polarised): 5.8 min on 16 vCPUs (AMD EPYC).", "phono3py and FourPhonon, phonon Boltzmann transport with three-phonon scattering and randomly sampled four-phonon processes, after a fit of force constants to given forces (28 atoms, 225 three-phonon q-points): 3.9 min on 16 vCPUs (AMD EPYC).", "Together these used 20 vCPU-hours."]}}